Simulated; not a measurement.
{"formula": "HfTiZn17", "space_group": "R3m", "property": "magnetic moments under pressure", "method": {"name": "r²SCAN, from cells of slightly less and more volume with the shape and atoms relaxed, at 0 K", "program": "dft", "known_error": "In our tests of r²SCAN on three strongly magnetic metals, the net moment's fall with pressure was within 12% of the measured one in two of them, but three times too small in YFe₂, and in 29 crystals whose d ln m/d ln V was 1 or more, another meta-GGA found no magnetic order in half, and typically differed by a factor of two in the rest."}, "notes": ["The values leave out spin–orbit coupling."], "caution": "The crystal's structure or ground state is in some doubt; see the notes after the results.", "structure": {"cell": {"a": 8.653, "c": 12.761}, "sites": [["Hf", "3a", 0, 0, -0.0014], ["Ti", "3a", 0, 0, 0.3368], ["Zn", "3a", 0, 0, 0.5632], ["Zn", "3a", 0, 0, 0.7656], ["Zn", "9b", 0.1629, 0.8371, 0.1504], ["Zn", "9b", 0.1692, 0.8308, 0.5013], ["Zn", "9b", 0.1753, 0.8247, 0.8475], ["Zn", "18c", 0.0283, 0.359, 0.333]], "relaxed_in": "r²SCAN", "starting_structure": "a calculated one from the Alexandria database"}, "values": {"log_moment_slope_with_log_volume": 7.57, "hydrostatic_bulk_modulus_GPa": 104}, "ground_state": {"method": "r²SCAN", "program": "dft", "energy_above_hull_meV_per_atom": 30, "magnetic_order": "antiferromagnetic"}, "notes_on_the_results": {"notes": ["With 2% less and more volume (steps of 0.02 in ln V), and the shape and atoms relaxed, in the same magnetic order, the pressure changes by +2.19 and −1.99 GPa, which is a bulk modulus of 104 GPa. Each 1% of volume changes a by 0.33% and c by 0.35%.", "The integral of the spin density's size, which is 0.09 μB per atom, changes by −17.23% when squeezed and by +13.04% when stretched, so d ln m/d ln V is 7.57.", "The remaining notes are on the crystal's structure and ground state.", "Only some starts reach its moments, and DFT often gives such a metal moments that the real one lacks, so this one's may not be real."]}, "run_times": {"this_property": ["r²SCAN relaxation in a fixed cell, 5 runs (38 atoms, 196 k-points, spin-polarised): from 57 s (1 step) to 9.6 min (4 steps) on 16 vCPUs, summing to 31 min."]}}